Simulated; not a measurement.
{"formula": "SrNi(PO4)2", "space_group": "C2/m", "property": "effective masses", "method": {"name": "r²SCAN+U without spin–orbit coupling or phonons, as the bare bands' conductivity masses, averaged over each edge's carriers at 300 K", "program": "The DFT code and BoltzTraP2 26.3.1"}, "notes": ["A carrier's mass is the harmonic mean over directions.", "The distance to the next band is the least at one k-point, among the states within 0.1 eV of the edge.", "Values are capped at 50 mₑ. A heavier mass is only rough, and the interpolation's noise can make it far too light.", "Coordinates of k are in the reciprocal axes of the conventional cell.", "The remaining notes are on the crystal's structure and ground state.", "In a compound of low-spin Fe, Co or Ni without moments, the gap in r²SCAN+U can be too wide as well as too narrow."], "caution": "Some of these results are doubtful; see the notes after them.", "structure": {"cell": {"a": 7.732, "b": 5.091, "c": 7.264, "beta": 94.49}, "sites": [["Sr", "2a", 0, 0, 0], ["Ni", "2c", 0, 0, 0.5], ["P", "4i", 0.3699, 0, 0.6989], ["O", "4i", 0.2366, 0, 0.5337], ["O", "4i", 0.3111, 0, 0.8927], ["O", "8j", 0.0118, 0.2512, 0.3124]], "relaxed_in": "r²SCAN+U (U = 2.4 eV on Ni)", "starting_structure": "a calculated one from the Alexandria database"}, "values": {"electron_mass_mₑ": 2.5, "electron_masses_by_direction_mₑ": {"along b": 1.2, "at 3° from [10−1]": 3.6, "at 7° from [101]": 16}, "electron_density_of_states_mass_mₑ": 5.4, "effective_density_of_conduction_states_at_300_K_per_cm3": 3.1e+20, "conduction_bottom_at": "zone-boundary point k = (0.5, 0.5, 0)", "distance_to_the_next_conduction_band_eV": 0.43, "hole_mass_mₑ": 4.9, "hole_masses_by_direction_mₑ": {"along b": 1.8, "at 5° from a": 20, "at 5° from the normal to the ab plane": "over 50"}, "hole_density_of_states_mass_mₑ": 11, "effective_density_of_valence_states_at_300_K_per_cm3": 9.3e+20, "valence_top_at": "near k = (0.81, 0, −0.14)", "distance_to_the_next_valence_band_eV": 0.0}, "ground_state": {"method": "r²SCAN+U", "program": "dft", "energy_above_hull_meV_per_atom": 136, "magnetic_order": "none"}, "notes_on_the_results": {"notes": ["Holes, whose edge lies at a point near k = (0.81, 0, −0.14): 1.81 mₑ along b, 20.1 at 5° from a and 140 at 5° from the normal to the ab plane, with a harmonic mean of 4.92. Their density-of-states mass, with all bands and valleys, is 11.1 mₑ. At the edge's own wavevector, the next band lies 0.21 eV lower. Among the states within 0.1 eV of the edge, that vertical distance falls to zero.", "HSE06 puts the valence top at zone-boundary point k = (0, 0, 0.5), so the holes' masses may differ from these.", "The gap of these bands, 0.94 eV, is well under HSE06's with spin–orbit coupling, 2.10, but HSE06 can overstate the gaps of such compounds, so either may be the nearer."], "on_the_method": {"known_error": "We have no test on bands as narrow as its holes', whose masses depend strongly on the functional and the U, and whose real carriers often hop as small polarons."}}, "run_times": {"this_property": ["r²SCAN+U single point with band energies, 5 runs (12 atoms, 288 k-points): from 9 s (bands at 160 k-points) to 18 s (bands at 320 k-points) on 16 vCPUs (AMD EPYC), summing to 70 s.", "r²SCAN+U single point with band energies (12 atoms, 288 k-points, bands at 1 k-point): 14 s on 4 vCPUs (AMD EPYC).", "BoltzTraP2, band interpolation and Boltzmann transport (12 atoms, 5 bands, 532 irreducible k-points): 13 s on 4 vCPUs (AMD EPYC).", "Together these used 20 vCPU-minutes."]}}